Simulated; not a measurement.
{"title": "A matched pair for the selective deposition of Ru: Ru(tmm)(CO)₃, with MeSO₃H as the inhibitor, on Cu(111) and on SiOCH", "precursor": "Ru(tmm)(CO)₃ [tricarbonyl(trimethylenemethane)ruthenium]", "inhibitor": "MeSO₃H [methanesulfonic acid]", "co-reactant": "H₂ [hydrogen]", "series": ["Selective deposition: Ru(tmm)(CO)₃ [tricarbonyl(trimethylenemethane)ruthenium], after each inhibitor, on two surfaces. The first is bare Cu(111), and the second is methylated amorphous SiO₂ (a model of SiOCH), with 2.8 Si–CH₃ and 1.4 OH per nm²"], "method": "Plane-wave PAW DFT, on periodic slabs. Learned potentials quenched any glass and proposed the poses and paths, and r²SCAN+rVV10 refined the lowest, so it gives the structures, bond lengths and charges. The other functionals' energies are single points on those structures, with hybrids only where the slab has a gap. A lower pose or path may exist, and only a few sorts of first reaction were searched. On a layer those were up to three sorts at what is left of the surface, and one attack on the inhibitor.", "known_errors": "Such calculations failed our test of whether they predict a measured selectivity. A kinetic rule, which we fixed beforehand, turned their energies into a call of growth on one surface, on the other, or with no selectivity. It was right for 22 of 50 published cases (44%), where always saying “no selectivity” is right for 25. Of the 25 selective cases it got 6 and had 3 backwards, and it called 9 of the other 25 selective. Where all the functionals agreed it was right for 19 of 38. On 24 further cases it got 11, as does that same guess. This tests the slabs, the energies and that rule together, and says nothing of any one energy's accuracy. The simpler comparisons of rates that are given here weren't tested themselves, and neither they nor the methods' agreement should be read as a forecast of whether or where a film grows. Each surface is one small, ideal patch, which is taken to stay as it is. A rate is that of the most reactive site that was found, however scarce, so a face with few such sites can seem as reactive as one with many. Steps, grain boundaries, dirt, later reactions, the precursor's decomposition in the gas and the growth of nuclei are left out, so a ratio of first steps' rates isn't a film's selectivity. This method's transition states missed our check against measurements: r²SCAN+rVV10 put 18 of 19, mostly of small molecules on silicon and metals, lower against the gas than experiments do, and was off by 0.38 eV on average (76% of their mean size, or 3.7 decades in a rate at 250 °C), and rev-vdW-DF2 by 0.30 eV (59%). A second check judged r²SCAN+rVV10's mean errors by pass marks that we fixed beforehand. Its measurements are mostly of small molecules, and its desorptions mostly of weakly bound ones, near 200 K. The 55 free-energy barriers to desorption from metals were 22% off, mostly too high, which passes, but is no better than guessing one value for all (rev-vdW-DF2 was 30% off, mostly too low, and misses). Without Au and Ag r²SCAN+rVV10's error is 32%, which would miss. The 31 on bare oxides and graphite were 18% off, which passes (rev-vdW-DF2 was 29% off, and misses). The 20 prefactors of desorption were 1.5 decades off, mostly too high, which only just passes, but is no better than guessing one value for all. The 16 free-energy barriers to a first reaction on metals were 26% off, mostly too low, which misses (rev-vdW-DF2 was 26% off, mostly too low, and misses). The 14 free-energy barriers to a layer's decomposition on metals were 51% off, mostly too high, which misses, and is no better than guessing one value for all (rev-vdW-DF2 was 50% off, and misses). The worst was four times too high, in a perfect layer that left its fragments no free site, and 3 more layers gave no value. The 10 chances that a precursor reacts at a collision were 4.2 decades off, too high in 8, which misses, and is no better than guessing one value for all (rev-vdW-DF2 was 4.0 decades off, too high in 8, and misses). About half of those references are our estimates from the dose that saturates a face, whereas the calculation is for its best site. The 12 chances that H₂ or CH₄ reacts at a collision with a metal were 1.6 decades off, too high in 12, which passes (rev-vdW-DF2 was 1.0 decades off, too high in 10, and passes). The 43 full layers' densities were 27% off, which misses. On metals the outcome was right for 42 of 43 molecules that react on heating, and 18 of 27 that leave whole, which misses. Another 5 of its slowest cases hadn't ended. No rate was checked for a precursor of Mo, Ru or Hf, on a native oxide, or for any precursor on a layer. The SiOCH slab may not be in its lowest form. ", "definitions": "Energies are electronic ones, in eV, with no zero-point term. A binding energy, a top and a reaction energy count from the surface and the molecule apart, and are negative where they lie lower. A reaction's top is its highest saddle, or what stands in for one, and its products may lie higher still. Its barrier is that top above the whole molecule's bound state, as it's given. No barrier was searched between that state and the gas or a path's start, so the desorption barrier is taken as the binding's size. A reaction's values are those of the site where its path was followed, and its product may lie lower at another. A table of the fastest reaction's rates takes each method's own fastest at each temperature. But on a layer each reaction's way in from the gas was followed too, and gives the top where it's the harder step. A layer's loss counts from the intact layer, with any co-reactant apart. It's that of one of the better-held molecules, so a weaker one may go sooner, and the last ones later. A method that has no value for it is given r²SCAN+rVV10's in the fates. Those and the uptakes are a freshly dosed layer's, before any co-reactant. A star marks what is bound to the surface, and ·H a molecule or ligand that has taken up a hydrogen.", "rates": {"about": "Rates are by transition-state theory, from each named method's energies on r²SCAN+rVV10's structures, with a value for each temperature. The spread is the range of the methods' logarithms. rev-vdW-DF2 and optB88-vdW are close kin, so their agreement shows little. Gases are ideal, with their translation, rigid rotation, symmetry number and spin. Calculated vibrations are r²SCAN+rVV10's harmonic ones, of the whole molecule and of the surface's light atoms that it engages. A small imaginary one counts as real, and any under 50 cm⁻¹ is raised to that. Estimated vibrations come from a rule of ours, which turns a gas's rigid motions into soft vibrations and is fitted to calculated ones, so their prefactors are only typical ones. On 919 calculated states, most of them outside that fit, it misses the free energy's thermal part by 12% on average (about 13-fold in a rate at 280 °C), and by far more with bulky ligands, so it's shifted to match a like calculated state where there is one. For a bulky precursor that is bonded or reacting on an insulator's layer, that shift instead comes from fits of ours to how tightly its structure is held, made on about 4,000 calculated states. With each face left out in turn, they miss those states' thermal part by 5% on average (about threefold in a rate at 250 °C). They're less sure in the most crowded states, and at a top that is no saddle. On a conductor's layer the same fits are used, and are less sure, since they were made on insulators. They're corrected there by half of their mean miss on the clean face, for that precursor or else for others. Every site is taken to cover 0.2 nm², to match the calculated one, to ignore its neighbours and to trap each molecule that strikes it while it's empty. Desorption follows from that by detailed balance. “At once” marks a constant over kT/h, about 10¹³ s⁻¹, where this theory fails and no spread is given. A reaction's rate is how fast an unreacted site is converted for good, if that were its only reaction. A product can fall back until its by-product leaves, or until a further step uses it up, which is assumed to take a second. Only the time that a site spends unreacted is counted, unless a reaction's note says otherwise, so a rate can exceed that step's. A layer's group that leaves as a molecule counts as lost only once it's in the gas. An H atom that splits off an arriving molecule on a metal is assumed not to return. The rate includes the wait for a molecule, so it can't exceed the collisions, and methods that all reach that limit may still differ on the barrier. Tunnelling, other conformers and a weakly bound molecule's free gliding are left out, so the spread isn't the whole error. These are single steps on an ideal face, and not rates of growth.", "celsius": [150, 250, 350], "pressures_Pa": {"precursor": 10, "inhibitor": 100, "co-reactant": 100}}, "surfaces": {"Cu(111)": {"is": "bare Cu(111)", "work_function_eV": {"r²SCAN+rVV10": 4.93}}, "SiOCH": {"is": "methylated amorphous SiO₂ (a model of SiOCH), with 2.8 Si–CH₃ and 1.4 OH per nm²", "note": "This is one patch of 1.5 nm² of one glass, whose sites differ from each other and from other patches'. It has strained small rings, and hollows about 5 Å deep. Its methyls are all on top, where a real low-k film also has them inside, and often pores.", "slab's_band_edges_from_the_vacuum_eV": {"r²SCAN+rVV10": {"highest_filled": -7.73, "lowest_empty": -1.43}, "HSE06-D3(BJ)": {"highest_filled": -8.57, "lowest_empty": -1.24}}}}, "precursor_on_the_clean_surfaces": {"Cu(111)": {"cell": "0.88 nm², 64 atoms before the gas, 4×4 k-points and 540 eV", "doubts": ["Some of these results are doubtful; see the notes after them."], "whole_molecule": {"held_by": "3 bonds between its C and the face's Cu and 3 bonds between its Ru and the face's Cu", "shortest_distances_Å": {"its C to the face's Cu": 1.97, "its Ru to the face's Cu": 2.8}, "its_most_stretched_bond": "Ru–C, by 7%", "bader_charge_of_the_bound_molecule_e": -0.49, "binding_energy_eV": {"r²SCAN+rVV10": -0.74, "rev-vdW-DF2": -0.19, "optB88-vdW": -0.2, "spread": "0.55 eV (74%)"}, "vibrations": "calculated", "desorption": {"log10_prefactor_per_second_at_250_C": 18.4, "log10_rate_constant_per_second": {"r²SCAN+rVV10": [10.4, 11.9, 12.9], "rev-vdW-DF2": ["at once", "at once", "at once"], "optB88-vdW": ["at once", "at once", "at once"]}}}, "fastest_reaction_by_r²SCAN+rVV10_at_250_C": {"equation": "Ru(tmm)(CO)₃ → Ru(tmm)(CO)₂* + CO*", "doubts": ["Its top is the highest structure on the lowest way through all that DFT's search calculated, and may be no true saddle.", "Some of these results are doubtful; see the notes after them."], "sort": "scission of its Ru–CO bond", "lengths_at_its_top_Å": {"Ru–C, parting": 2.1}, "bader_charge_of_the_gas's_atoms_at_its_end_e": -0.65, "barrier_eV": {"r²SCAN+rVV10": 0.12, "rev-vdW-DF2": 0.14, "optB88-vdW": 0.16, "spread": "0.04 eV (33%)"}, "top_eV": {"r²SCAN+rVV10": -0.62, "rev-vdW-DF2": -0.05, "optB88-vdW": -0.04, "spread": "0.58 eV (94%)"}, "reaction_energy_eV": {"r²SCAN+rVV10": -1.67, "rev-vdW-DF2": -1.08, "optB88-vdW": -1.12, "spread": "0.59 eV (35%)"}, "vibrations": "calculated", "log10_prefactor_per_second_at_250_C": 13.4, "notes_on_the_results": {"doubts": ["An approximate top stands in for its transition state, so its rate is rough. By r²SCAN+rVV10 at 250 °C its product mostly falls back, so its rate rests on the assumed further step, and would be higher if that is quicker, as when its parts move apart on the metal or one of them desorbs."]}}, "other_reactions": [{"equation": "Ru(tmm)(CO)₃ → Ru(CO)₃* + tmm*", "doubts": ["Some of these results are doubtful; see the notes after them."], "r²SCAN+rVV10": {"reaction_energy_eV": -1.66}, "notes_on_the_results": {"doubts": ["At 250 °C its product mostly falls back.", "One of its bonds parts where no saddle was located, so its saddle is that of another stage.", "Its saddle is very loose, or another motion's.", "On its path the molecule comes near its periodic image, so the values include that contact."]}}, {"equation": "Ru(tmm)(CO)₃ → C₇H₅O₃Ru* + H*, by C–H scission", "r²SCAN+rVV10": {"top_eV": -0.05, "reaction_energy_eV": -0.54}}], "notes_on_the_results": {"doubts": ["The lowest pose, at -1.38 eV in r²SCAN+rVV10, has one of the molecule's own bonds open. It isn't taken as the bound molecule, as a reaction's path opens such a bond on its way. That can be easy, and a molecule that settles in that pose is held more firmly, and may face higher barriers, than is given."]}}, "SiOCH": {"cell": "1.45 nm², 109 atoms before the gas, 1×1 k-points and 540 eV", "whole_molecule": {"held_by": "1 hydrogen bond between its O and the face's H", "shortest_distances_Å": {"its O to the face's H": 2.1}, "bader_charge_of_the_bound_molecule_e": 0.0, "binding_energy_eV": {"r²SCAN+rVV10": -0.62, "rev-vdW-DF2": -0.55, "optB88-vdW": -0.78, "HSE06-D3(BJ)": -0.7, "ωB97M-V": -0.64, "spread": "0.23 eV (37%)"}, "vibrations": "calculated", "desorption": {"log10_prefactor_per_second_at_250_C": 17.4, "log10_rate_constant_per_second": {"r²SCAN+rVV10": [11.4, 12.6, "at once"], "rev-vdW-DF2": [12.3, "at once", "at once"], "optB88-vdW": [9.5, 11.0, 12.0], "HSE06-D3(BJ)": [10.5, 11.8, 12.7], "ωB97M-V": [11.2, 12.4, "at once"], "spread": [2.8, null, null]}}}, "fastest_reaction_by_r²SCAN+rVV10_at_250_C": {"equation": "O–H* + Ru(tmm)(CO)₃ → O–Ru(CO)₃(tmm·H)*", "doubts": ["Some of these results are doubtful; see the notes after them."], "sort": "addition of the face's O–H to its tmm ligand and its Ru", "lengths_at_its_top_Å": {"O–H, parting": 0.99, "H–C, forming": 1.87, "Ru–O, forming": 2.7}, "bader_charge_of_the_gas's_atoms_at_its_end_e": 0.73, "barrier_eV": {"r²SCAN+rVV10": 1.07, "rev-vdW-DF2": 1.01, "optB88-vdW": 1.0, "HSE06-D3(BJ)": 1.14, "ωB97M-V": 1.27, "spread": "0.27 eV (25%)"}, "top_eV": {"r²SCAN+rVV10": 0.46, "rev-vdW-DF2": 0.47, "optB88-vdW": 0.22, "HSE06-D3(BJ)": 0.44, "ωB97M-V": 0.63, "spread": "0.41 eV (89%)"}, "reaction_energy_eV": {"r²SCAN+rVV10": -0.94, "rev-vdW-DF2": -0.77, "optB88-vdW": -1.09, "HSE06-D3(BJ)": -0.95, "ωB97M-V": -1.05, "spread": "0.32 eV (34%)"}, "vibrations": "calculated", "log10_prefactor_per_second_at_250_C": 13.0, "notes_on_the_results": {"doubts": ["By r²SCAN+rVV10 at 250 °C its product mostly falls back, so its rate rests on the assumed further step, and would be higher if that is quicker.", "Its saddle is very loose, or another motion's.", "Its reaction energy is that of a lower form of the product, to which no way was calculated."]}}, "other_reactions": [{"equation": "Ru(tmm)(CO)₃ → Ru(tmm)(CO)₂* + CO", "r²SCAN+rVV10": {"reaction_energy_with_the_by_product_in_the_gas_eV": 1.17}}]}}, "inhibitor_on_the_clean_surfaces": {"Cu(111)": {"cell": "0.88 nm², 64 atoms before the gas, 4×4 k-points and 540 eV", "whole_molecule": {"held_by": "1 bond between its O and the face's Cu", "shortest_distances_Å": {"its O to the face's Cu": 2.15}, "bader_charge_of_the_bound_molecule_e": -0.08, "binding_energy_eV": {"r²SCAN+rVV10": -0.71, "rev-vdW-DF2": -0.5, "optB88-vdW": -0.59, "spread": "0.21 eV (30%)"}, "vibrations": "calculated", "desorption": {"log10_prefactor_per_second_at_250_C": 16.6, "log10_rate_constant_per_second": {"r²SCAN+rVV10": [8.9, 10.4, 11.4], "rev-vdW-DF2": [11.4, 12.4, 13.1], "optB88-vdW": [10.4, 11.6, 12.4], "spread": [2.5, 2.0, 1.7]}}}, "fastest_reaction_by_r²SCAN+rVV10_at_250_C": {"equation": "MeSO₃H → O₃SMe* + H*, by O–H scission", "doubts": ["Some of these results are doubtful; see the notes after them."], "sort": "scission of its O–H bond", "lengths_at_its_top_Å": {"O–H, parting": 1.3}, "bader_charge_of_the_gas's_atoms_at_its_end_e": -1.02, "barrier_eV": {"r²SCAN+rVV10": 0.34, "rev-vdW-DF2": 0.45, "optB88-vdW": 0.48, "spread": "0.14 eV (41%)"}, "top_eV": {"r²SCAN+rVV10": -0.37, "rev-vdW-DF2": -0.05, "optB88-vdW": -0.1, "spread": "0.32 eV (86%)"}, "vibrations": "calculated", "log10_prefactor_per_second_at_250_C": 12.7, "notes_on_the_results": {"doubts": ["By r²SCAN+rVV10 at 250 °C its H could return within a second, so its rate holds only if that H is carried off.", "Its reaction energy is that of a lower form of the product, to which no way was calculated."]}}, "log10_rate_of_the_fastest_reaction_per_site_per_second": {"r²SCAN+rVV10": [5.4, 5.2, 4.9], "rev-vdW-DF2": [3.1, 2.7, 2.5], "optB88-vdW": [3.8, 3.3, 3.0], "spread": [2.3, 2.5, 2.4]}, "other_reactions": [{"equation": "MeSO₃H → CH₃O₃S* + H*, by C–H scission", "doubts": ["Some of these results are doubtful; see the notes after them."], "notes_on_the_results": {"doubts": ["Its reaction energy is that of a lower form of the product, to which no way was calculated."]}}]}, "SiOCH": {"cell": "1.45 nm², 109 atoms before the gas, 1×1 k-points and 540 eV", "whole_molecule": {"held_by": "1 hydrogen bond between its O and the face's H and 1 hydrogen bond between its H and the face's O", "shortest_distances_Å": {"its O to the face's H": 1.79, "its H to the face's O": 1.86}, "bader_charge_of_the_bound_molecule_e": -0.01, "binding_energy_eV": {"r²SCAN+rVV10": -0.98, "rev-vdW-DF2": -0.91, "optB88-vdW": -1.1, "HSE06-D3(BJ)": -1.06, "ωB97M-V": -1.0, "spread": "0.19 eV (19%)"}, "vibrations": "calculated", "desorption": {"log10_prefactor_per_second_at_250_C": 17.7, "log10_rate_constant_per_second": {"r²SCAN+rVV10": [7.2, 9.3, 10.6], "rev-vdW-DF2": [8.0, 9.9, 11.1], "optB88-vdW": [5.8, 8.1, 9.6], "HSE06-D3(BJ)": [6.3, 8.5, 9.9], "ωB97M-V": [7.0, 9.0, 10.4], "spread": [2.2, 1.8, 1.5]}}}, "fastest_reaction_by_r²SCAN+rVV10_at_250_C": {"equation": "OH* + MeSO₃H → O₃SMe* + H₂O", "doubts": ["Some of these results are doubtful; see the notes after them."], "sort": "condensation of its O–H with the face's O–H group", "lengths_at_its_top_Å": {"O–H, parting": 1.83, "Si–O, parting": 2.32, "H–O, forming": 0.97, "Si–O, forming": 1.69}, "barrier_eV": {"r²SCAN+rVV10": 0.91, "rev-vdW-DF2": 0.96, "optB88-vdW": 0.99, "HSE06-D3(BJ)": 1.03, "ωB97M-V": 0.91, "spread": "0.12 eV (13%)"}, "top_eV": {"r²SCAN+rVV10": -0.06, "rev-vdW-DF2": 0.05, "optB88-vdW": -0.11, "HSE06-D3(BJ)": -0.03, "ωB97M-V": -0.09, "spread": "0.16 eV"}, "reaction_energy_with_the_by_product_in_the_gas_eV": {"r²SCAN+rVV10": -0.25, "rev-vdW-DF2": -0.19, "optB88-vdW": -0.31, "HSE06-D3(BJ)": -0.32, "ωB97M-V": -0.31, "spread": "0.13 eV (52%)"}, "desorption_barrier_of_the_by_product_eV": {"r²SCAN+rVV10": 0.39, "rev-vdW-DF2": 0.38, "optB88-vdW": 0.45, "HSE06-D3(BJ)": 0.4, "ωB97M-V": 0.37, "spread": "0.08 eV (21%)"}, "vibrations": "calculated", "log10_prefactor_per_second_at_250_C": 12.3, "notes_on_the_results": {"doubts": ["Another proposed path, which might be lower, came to nothing in DFT.", "A stretch of its way has no located saddle, and a higher one may lie there.", "One of its bonds parts where no saddle was located, so its saddle is that of another stage."]}}, "log10_rate_of_the_fastest_reaction_per_site_per_second": {"r²SCAN+rVV10": [-0.6, -0.6, -0.5], "rev-vdW-DF2": [-2.0, -1.7, -1.4], "optB88-vdW": [-0.2, -0.1, -0.1], "HSE06-D3(BJ)": [-1.1, -0.9, -0.8], "ωB97M-V": [-0.3, -0.3, -0.3], "spread": [1.8, 1.6, 1.3]}, "other_reactions": [{"equation": "MeSO₃H → O₃SMe* + H*, by O–H scission, opening one of the face's Si–O bonds", "notes_on_the_results": {"doubts": ["At 250 °C its product mostly falls back."]}}]}}, "inhibitor_layers": {"Cu(111)": {"form": "a layer of CH₃SO₃ from MeSO₃H, held by O–Cu bonds (MeSO₃H → CH₃SO₃* + ½ H₂)", "molecules_in_the_cell": 8, "molecules_per_nm2": 5.4, "height_Å": 4.7, "bonds_to_the_face": {"O–Cu": {"for_each_molecule": 2.5, "mean_Å": 2.07}}, "share_of_the_face_hidden_from_above": 0.98, "widest_opening_from_above_Å": 0.8, "widest_opening_with_one_missing_Å": 2.4, "energy_of_adding_the_first_eV": {"r²SCAN+rVV10": -1.39, "rev-vdW-DF2": -0.95, "optB88-vdW": -1.07, "spread": "0.44 eV (32%)"}, "loss_by_heat": {"equation": "CH₃O₃S* → CH₃O₂S* + O*", "doubts": ["An acid's layer on a metal may also decompose by C–H scission, which wasn't searched, and so may go far sooner than this.", "Some of these results are doubtful; see the notes after them."], "top_eV": {"r²SCAN+rVV10": 1.83, "rev-vdW-DF2": 1.58, "optB88-vdW": 1.56, "spread": "0.27 eV (15%)"}, "reaction_energy_eV": {"r²SCAN+rVV10": 0.86, "rev-vdW-DF2": 0.8, "optB88-vdW": 0.75, "spread": "0.11 eV (13%)"}, "vibrations": "calculated and estimated", "log10_rate_of_crossing_its_top_per_molecule_per_second": {"r²SCAN+rVV10": [-7.8, -3.8, -1.0], "rev-vdW-DF2": [-4.9, -1.4, 1.0], "optB88-vdW": [-4.7, -1.2, 1.1], "spread": [3.1, 2.6, 2.1]}, "notes_on_the_results": {"doubts": ["By r²SCAN+rVV10 at 250 °C its product mostly falls back, so its rate of crossing is an upper limit on its decomposing by this path.", "In CH₃O₃S* → CH₃O₂S* + O* nothing was followed to the gas. Its products lie where the path ended, which may be far above their lowest places. So the molecule may decompose nearly as fast as it crosses that top."]}}}, "SiOCH": {"form": "a layer of CH₃SO₃ from MeSO₃H, held by O–Si bonds, in place of some of the face's OH (MeSO₃H + OH* → CH₃SO₃* + H₂O)", "doubts": ["Some of these results are doubtful; see the notes after them."], "molecules_in_the_cell": 1, "molecules_per_nm2": 0.7, "height_Å": 2.0, "bonds_to_the_face": {"O–Si": {"for_each_molecule": 1.0, "mean_Å": 1.66}}, "share_of_the_face_hidden_from_above": 0.16, "widest_opening_from_above_Å": 11.2, "face's_protons_left_in_the_cell": {"O–H": 1}, "energy_of_adding_the_first_eV": {"r²SCAN+rVV10": -0.25, "rev-vdW-DF2": -0.2, "optB88-vdW": -0.32, "HSE06-D3(BJ)": -0.31, "ωB97M-V": -0.31, "spread": "0.12 eV (48%)"}, "loss_by_H₂": {"equation": "CH₃O₃S* + H₂ → MeSO₃H + H*", "top_eV": {"r²SCAN+rVV10": 1.7, "rev-vdW-DF2": 1.6, "optB88-vdW": 1.67, "HSE06-D3(BJ)": 1.6, "ωB97M-V": 1.75, "spread": "0.15 eV (9%)"}, "reaction_energy_with_the_by_product_in_the_gas_eV": {"r²SCAN+rVV10": 1.34, "rev-vdW-DF2": 1.17, "optB88-vdW": 1.35, "HSE06-D3(BJ)": 1.26, "ωB97M-V": 1.33, "spread": "0.18 eV (13%)"}, "vibrations": "calculated", "log10_rate_per_molecule_per_second": {"r²SCAN+rVV10": [-18.7, -14.6, -11.8], "rev-vdW-DF2": [-17.6, -13.7, -11.0], "optB88-vdW": [-18.4, -14.3, -11.5], "HSE06-D3(BJ)": [-17.5, -13.6, -11.0], "ωB97M-V": [-19.4, -15.1, -12.2], "spread": [1.9, 1.5, 1.2]}}, "notes_on_the_results": {"doubts": ["The layer that we call full hides 16% of the face, not counting the face's own groups, and has an opening 11.2 Å wide. Molecules in another form might fill that."]}}}, "precursor_on_a_full_layer": {"Cu(111)": {"cell": "1.48 nm², with 172 atoms in the slab and its layer, 2×2 k-points and a cutoff of 540 eV", "not_searched": ["The clean face's reaction Ru(tmm)(CO)₃ → C₇H₅O₃Ru* + H*, by C–H scission wasn't searched here.", "The products of scission of its Ru–tmm bond didn't keep their bonds as DFT relaxed them."], "whole_molecule": {"held_by": "no bond or hydrogen bond, going by distances", "shortest_distances_Å": {"its H to an inhibitor's O": 2.35}, "height_of_its_Ru_above_the_undisturbed_layer's_highest_heavy_atom_Å": 3.7, "bader_charge_of_the_bound_molecule_e": 0.0, "binding_energy_eV": {"r²SCAN+rVV10": -0.5, "rev-vdW-DF2": -0.42, "optB88-vdW": -0.6, "spread": "0.18 eV (36%)"}, "vibrations": "estimated", "desorption": {"log10_rate_constant_per_second": {"r²SCAN+rVV10": [12.9, "at once", "at once"], "rev-vdW-DF2": ["at once", "at once", "at once"], "optB88-vdW": [11.8, 12.9, "at once"]}}}, "fastest_reaction_by_r²SCAN+rVV10_at_250_C": {"equation": "[CH₃O₃S]* + Ru(tmm)(CO)₃ → [CH₃O₃S]Ru(tmm)(CO)₂* + CO, where the inhibitor's group is in square brackets", "doubts": ["Some of these results are doubtful; see the notes after them."], "sort": "an attack at a lone pair of the inhibitor's O", "lengths_at_its_top_Å": {"Ru–C, parting": 2.86, "Ru–O, forming": 2.94}, "barrier_eV": {"r²SCAN+rVV10": 1.98, "rev-vdW-DF2": 1.98, "optB88-vdW": 1.87, "spread": "0.11 eV (6%)"}, "reaction_energy_with_the_by_product_in_the_gas_eV": {"r²SCAN+rVV10": 1.12, "rev-vdW-DF2": 1.2, "optB88-vdW": 0.96, "spread": "0.24 eV (21%)"}, "desorption_barrier_of_the_by_product_eV": {"r²SCAN+rVV10": 0.18, "rev-vdW-DF2": 0.17, "optB88-vdW": 0.24, "spread": "0.07 eV (39%)"}, "vibrations": "estimated", "log10_prefactor_per_second_at_250_C": 13.6, "notes_on_the_results": {"doubts": ["Its saddle wasn't followed down to the reactants and the products.", "The search met a form of the layer that lies 0.16 eV below the one that it was given, and its energies count from that."]}}, "log10_rate_of_the_fastest_reaction_per_site_per_second": {"r²SCAN+rVV10": [-17.9, -14.5, -12.1], "rev-vdW-DF2": [-18.9, -15.3, -12.8], "optB88-vdW": [-15.4, -12.5, -10.4], "spread": [3.5, 2.8, 2.4]}, "other_reactions": [{"equation": "Ru(tmm)(CO)₃ → Ru(tmm)(CO)₂* + CO*", "doubts": ["Its way in between the inhibitors wasn't followed all the way from the gas, and may have a higher point.", "Some of these results are doubtful; see the notes after them."], "notes_on_the_results": {"doubts": ["At 250 °C its product mostly falls back.", "Its saddle wasn't followed down to the reactants and the products.", "The search met a form of the layer that lies 0.16 eV below the one that it was given, and its energies count from that.", "The search moved inhibitors by up to 2.9 Å across the face, and the energies include that. No barrier to those moves was calculated, so the layer may block more than this shows.", "The search drew one of the face's own Cu atoms 4.7 Å up, and the energies include that. No barrier to that was calculated.", "The search drew one of the face's own Cu atoms 4.7 Å up in the products, and the energies include that. No barrier to that was calculated."]}}], "notes_on_the_results": {"doubts": ["The search met a form of the layer that lies 0.16 eV below the one that it was given, and its energies count from that."]}}, "SiOCH": {"cell": "1.45 nm², with 115 atoms in the slab and its layer, 1×1 k-points and a cutoff of 540 eV", "whole_molecule": {"held_by": "no bond or hydrogen bond, going by distances", "shortest_distances_Å": {"its H to the face's Si": 2.92}, "height_of_its_Ru_above_the_undisturbed_layer's_highest_heavy_atom_Å": 0.9, "bader_charge_of_the_bound_molecule_e": 0.0, "binding_energy_eV": {"r²SCAN+rVV10": -0.48, "rev-vdW-DF2": -0.41, "optB88-vdW": -0.65, "HSE06-D3(BJ)": -0.57, "ωB97M-V": -0.52, "spread": "0.24 eV (50%)"}, "vibrations": "estimated", "desorption": {"log10_rate_constant_per_second": {"r²SCAN+rVV10": ["at once", "at once", "at once"], "rev-vdW-DF2": ["at once", "at once", "at once"], "optB88-vdW": [11.2, 12.4, "at once"], "HSE06-D3(BJ)": [12.1, "at once", "at once"], "ωB97M-V": [12.6, "at once", "at once"]}}}, "fastest_reaction_by_r²SCAN+rVV10_at_250_C": {"equation": "Ru(tmm)(CO)₃ → Ru(tmm)(CO)₂* + CO", "sort": "loss of its CO to the gas", "lengths_at_its_top_Å": {"Ru–C, parting": 2.88, "Ru–O, forming": 2.83}, "barrier_eV": {"r²SCAN+rVV10": 1.82, "rev-vdW-DF2": 1.84, "optB88-vdW": 1.73, "HSE06-D3(BJ)": 1.83, "ωB97M-V": 1.58, "spread": "0.26 eV (14%)"}, "reaction_energy_with_the_by_product_in_the_gas_eV": {"r²SCAN+rVV10": 1.38, "rev-vdW-DF2": 1.45, "optB88-vdW": 1.18, "HSE06-D3(BJ)": 1.27, "ωB97M-V": 0.97, "spread": "0.48 eV (35%)"}, "desorption_barrier_of_the_by_product_eV": {"r²SCAN+rVV10": 0.22, "rev-vdW-DF2": 0.19, "optB88-vdW": 0.31, "HSE06-D3(BJ)": 0.26, "ωB97M-V": 0.24, "spread": "0.12 eV (55%)"}, "vibrations": "estimated", "log10_prefactor_per_second_at_250_C": 13.4}, "log10_rate_of_the_fastest_reaction_per_site_per_second": {"r²SCAN+rVV10": [-17.0, -13.8, -11.6], "rev-vdW-DF2": [-18.0, -14.6, -12.3], "optB88-vdW": [-13.9, -11.3, -9.5], "HSE06-D3(BJ)": [-16.0, -13.0, -10.9], "ωB97M-V": [-13.5, -11.0, -9.3], "spread": [4.5, 3.6, 3.0]}, "other_reactions": [{"equation": "O–H* + Ru(tmm)(CO)₃ → O–Ru(CO)₃(tmm·H)*", "notes_on_the_results": {"doubts": ["At 250 °C its product mostly falls back."]}}, {"equation": "[CH₃O₃S]* + Ru(tmm)(CO)₃ → [CH₃O₃S]Ru(tmm)(CO)₂* + CO, where the inhibitor's group is in square brackets", "doubts": ["Some of these results are doubtful; see the notes after them."], "r²SCAN+rVV10": {"reaction_energy_with_the_by_product_in_the_gas_eV": 1.24}, "notes_on_the_results": {"doubts": ["Its saddle wasn't followed down to the reactants and the products."]}}]}}, "precursor_on_a_layer_with_one_molecule_missing": {"Cu(111)": {"cell": "1.48 nm², with 164 atoms in the slab and its layer, 2×2 k-points and a cutoff of 540 eV", "not_searched": ["The clean face's reaction Ru(tmm)(CO)₃ → C₇H₅O₃Ru* + H*, by C–H scission wasn't searched here.", "The products of scission of its Ru–tmm bond didn't keep their bonds as DFT relaxed them."], "whole_molecule": {"held_by": "no bond or hydrogen bond, going by distances", "shortest_distances_Å": {"its O to the face's Cu": 3.04}, "height_of_its_Ru_above_the_undisturbed_layer's_highest_heavy_atom_Å": 1.6, "bader_charge_of_the_bound_molecule_e": 0.0, "binding_energy_eV": {"r²SCAN+rVV10": -0.63, "rev-vdW-DF2": -0.44, "optB88-vdW": -0.75, "spread": "0.31 eV (49%)"}, "vibrations": "estimated", "desorption": {"log10_prefactor_per_second_at_250_C": 17.6, "log10_rate_constant_per_second": {"r²SCAN+rVV10": [11.4, 12.6, "at once"], "rev-vdW-DF2": ["at once", "at once", "at once"], "optB88-vdW": [10.0, 11.4, 12.4]}}}, "fastest_reaction_by_r²SCAN+rVV10_at_250_C": {"equation": "[CH₃O₃S]* + Ru(tmm)(CO)₃ → [CH₃O₃S]Ru(tmm)(CO)₂* + CO, where the inhibitor's group is in square brackets", "sort": "an attack at a lone pair of the inhibitor's O", "lengths_at_its_top_Å": {"Ru–C, parting": 2.81, "Ru–O, forming": 2.72}, "barrier_eV": {"r²SCAN+rVV10": 1.84, "rev-vdW-DF2": 1.77, "optB88-vdW": 1.77, "spread": "0.07 eV (4%)"}, "top_eV": {"r²SCAN+rVV10": 1.21, "rev-vdW-DF2": 1.33, "optB88-vdW": 1.02, "spread": "0.31 eV (26%)"}, "reaction_energy_with_the_by_product_in_the_gas_eV": {"r²SCAN+rVV10": 0.97, "rev-vdW-DF2": 1.08, "optB88-vdW": 0.85, "spread": "0.23 eV (24%)"}, "desorption_barrier_of_the_by_product_eV": {"r²SCAN+rVV10": 0.26, "rev-vdW-DF2": 0.24, "optB88-vdW": 0.33, "spread": "0.09 eV (35%)"}, "vibrations": "estimated", "log10_prefactor_per_second_at_250_C": 13.5, "notes_on_the_results": {"doubts": ["The search met a form of the layer that lies 0.38 eV below the one that it was given, and its energies count from that."]}}, "log10_rate_of_the_fastest_reaction_per_site_per_second": {"r²SCAN+rVV10": [-14.8, -12.0, -10.1], "rev-vdW-DF2": [-16.2, -13.2, -11.0], "optB88-vdW": [-12.6, -10.2, -8.6], "spread": [3.6, 3.0, 2.4]}, "notes_on_the_results": {"doubts": ["The search met a form of the layer that lies 0.38 eV below the one that it was given, and its energies count from that."]}}, "SiOCH": "The cell holds one molecule, so this is the clean surface."}, "comparison": {"about": "These are calculated steps on ideal slabs, and no forecast of whether or where a film grows, even where the methods agree. A rule that we built on such steps called 22 of 50 published cases of selective deposition rightly (44%), where always saying “no selectivity” gets 25. What follows comes from the same states as the rates above. The precursor's uptake is how often an empty site gains it for at least a second. Where the bound molecule stays that long, every collision is assumed to count, less any that a calculated saddle before that state turns back. Otherwise it's the collisions times the chance of its likeliest reaction that leaves its central atom there. It has a range where a product can fall back or carry that atom off, or where the whole molecule, if it ignored its neighbours, would fill most sites but leaves within a second, as the further step that uses that state up takes a second or no time. Where r²SCAN+rVV10 has a by-product leave within that second, its calculated exit is the further step, and gives no range. By our own criterion the inhibitor stays where a lone molecule takes the layer's form within 100 s at 100 Pa, and then can't return to the gas within a second. A form that loses an H to a metal, or an acidic one to a bare metallic nitride's N or a metal's adsorbed O (whose hop to the metal is assumed), stays instead unless it's over 0.2 eV uphill in free energy, with that H adsorbed or gone as H₂ at 0.1 Pa, and always where we lack the H's energy. The layer is then taken to be complete, unless heat removes one of its molecules, or takes one over the top of a scission on a metal (other than a β hydrogen's), within a second, which may only thin it, and the precursor then has no rate. Nor has it where a form that wouldn't last crosses such a top, or loses one of two fragments other than H, sooner than it returns to the gas. Otherwise, where no form stays the surface is taken to be clean, though a few molecules may still break there, and where only another form does, whose layer wasn't calculated, the precursor has no rate. A layer is full by our own cut-off on what a further molecule gains, and a missing molecule's site is as it was before the inhibitor came. Further bonds, cross-links and reactions of a molecule's leftover ligands are left out, and only a few sorts of loss were searched. A form that has given off a by-product is assumed not to return, though on a hydroxylated oxide it might, by taking a neighbouring OH's proton.", "the_inhibitor's_fate": {"Cu(111)": {"note": "These leave out a possible way of decomposing, which wasn't searched.", "r²SCAN+rVV10": ["stays", "stays", "stays"], "rev-vdW-DF2": ["stays but may not fill its layer", "stays but may not fill its layer", "thins or decomposes"], "optB88-vdW": ["stays", "stays", "thins or decomposes"]}, "SiOCH": {"note": "These leave out its decomposition, which has no calculated rate.", "r²SCAN+rVV10": ["stays", "stays", "stays"], "rev-vdW-DF2": ["stays", "stays", "stays"], "optB88-vdW": ["stays", "stays", "stays"], "HSE06-D3(BJ)": ["stays", "stays", "stays"], "ωB97M-V": ["stays", "stays", "stays"]}}, "log10_of_the_precursor's_uptake_on_Cu(111)_over_that_on_SiOCH": {"without the inhibitor": {"r²SCAN+rVV10": [10.9, "8.8 to 10.2", "5.8 to 11.0"], "rev-vdW-DF2": [6.0, "2.7 to 7.3", "0.8 to 8.3"], "optB88-vdW": ["3.1 to 5.0", "0.7 to 5.3", "-1.4 to 6.6"], "spread": [7.8, 8.1, 7.2]}}, "at_250_C": {"the inhibitor": "By r²SCAN+rVV10, on Cu(111) the inhibitor stays, and on SiOCH it stays. On Cu(111) the layer's form lasts only if the H that it loses is carried off. On Cu(111) the layer may decompose far sooner than calculated, by a scission that wasn't searched. On Cu(111) no rate is given for the layer's loss by H₂. On SiOCH the layer that we call full hides only 16% of the face, not counting any groups of the face's own. On SiOCH no rate is given for the layer's loss by heat.", "without the inhibitor": "By r²SCAN+rVV10, on Cu(111) the precursor is taken up by reacting (Ru(tmm)(CO)₃ → Ru(tmm)(CO)₂* + CO*), at very roughly 10^3 s⁻¹, or at about 10^4 s⁻¹ if the product of another path (Ru(tmm)(CO)₃ → Ru(CO)₃* + tmm*), which can fall back, is used up at once. On Cu(111) the top is approximate, so the rate is rough. On SiOCH the precursor is taken up by reacting (O–H* + Ru(tmm)(CO)₃ → O–Ru(CO)₃(tmm·H)*), at about 10^-6 s⁻¹. On SiOCH that reaction may have an easier way than the one that is given, so the rate may be too low. Its calculated uptake is at least tenfold faster on Cu(111) by r²SCAN+rVV10 and rev-vdW-DF2, but left undecided between the two by optB88-vdW."}}, "run_times": {"about": "Measured hours of all the calculations that this pair draws on, most of which other records share. A card is a GPU.", "programs": ["dft", "dft", "PET-MAD-S 1.6.0", "dft-python", "simple-dftd3 1.7"], "r²SCAN+rVV10": {"core_hours": 2360.9, "card_hours": 0.31}, "rev-vdW-DF2": {"core_hours": 273.16}, "optB88-vdW": {"core_hours": 259.21}, "HSE06-D3(BJ)": {"core_hours": 10.71, "card_hours": 0.13}, "ωB97M-V": {"core_hours": 47.47, "card_hours": 0.26}, "searches, and other runs": {"core_hours": 1327.62, "card_hours": 0.29}}}